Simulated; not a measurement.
{"formula": "Ca2Pd4CuGa3", "space_group": "P-4m2", "property": "relaxed structure and formation energy", "method": {"name": "r²SCAN", "program": "dft", "known_error": "On alloys and other crystals with few anions or none in our tests, it missed measured formation enthalpies by 0.05 eV per atom and volumes by 1.5% on average. Its competing phases and elements may have used any of our builds. Put on one zero, their energies agreed within 0.13 meV per atom in nine of ten, but about one magnetic run in fifty ended in another state."}, "notes": ["A learned potential took the relaxation's first steps, and DFT finished it. No distortion of lower symmetry was looked for, except any that an order of spins or orbitals brings, so the crystal may be unstable against one.", "The hull is built from a list of measured and predicted phases of these elements, in the same method. Most of those were relaxed by a learned potential and then loosely by DFT, which in a few left the potential's cell as it was.", "In our tests the cohesive energies of 22 transition metals missed by 0.4 eV per atom on average, and a compound carries its elements' errors in proportion.", "The states at the Fermi level are averaged over about 0.1 eV.", "A label such as Pd1 counts that element's sites, in the structure's order.", "The formation energy is relative to fcc Ca, fcc Pd (ferromagnetic in r²SCAN, unlike the real metal; the moments lower that metal by about 10 meV per Pd atom), fcc Cu and α-Ga.", "Our list of phases has no other structure of this formula, so none was compared."], "structure": {"cell": {"a": 4.09, "c": 10.916}, "sites": [["Ca", "2g", 0, 0.5, 0.2602], ["Pd", "1a", 0, 0, 0], ["Pd", "1b", 0.5, 0.5, 0], ["Pd", "2g", 0, 0.5, 0.6398], ["Cu", "1c", 0.5, 0.5, 0.5], ["Ga", "1d", 0, 0, 0.5], ["Ga", "2g", 0, 0.5, 0.8664]], "relaxed_in": "r²SCAN", "before_relaxation": {"source": "a calculated one from the Alexandria database", "space_group": "P-4m2", "cell": {"a": 4.19, "c": 10.791}, "sites": [["Ca", "2g", 0, 0.5, 0.2598], ["Pd", "1a", 0, 0, 0], ["Pd", "1b", 0.5, 0.5, 0], ["Pd", "2g", 0, 0.5, 0.6382], ["Cu", "1c", 0.5, 0.5, 0.5], ["Ga", "1d", 0, 0, 0.5], ["Ga", "2g", 0, 0.5, 0.8676]]}}, "values": {"formation_energy_eV_per_atom": -0.678, "energy_above_hull_meV_per_atom": 44, "cohesive_energy_eV_per_atom": 3.98, "band_gap_eV": 0.0, "states_at_fermi_level_per_eV_per_atom": 0.36, "unenhanced_sommerfeld_coefficient_mJ_per_K2_per_mol_of_atoms": 0.85, "density_g_per_cm3": 7.08, "volume_Å3_per_atom": 18.26, "magnetic_order": "none", "dimensions_of_bonding": 3, "is_polar": false, "nearest_neighbours_Å": {"Pd–Ga": 2.47, "Pd–Cu": 2.55, "Ca–Pd": 3.09}, "neighbours": {"Ca": "8 Pd (4 at 3.09 and 4 at 3.50 Å), 6 Ga (4 at 3.21 and 2 at 3.32 Å) and 2 Cu at 3.32 Å", "Pd1 and Pd2": "4 Ga at 2.51 Å, 4 Pd at 2.89 Å and 4 Ca at 3.50 Å [distorted cuboctahedron]", "Pd3": "3 Ga (1 at 2.47 and 2 at 2.55 Å), 2 Cu at 2.55 Å and 4 Ca at 3.09 Å", "Cu": "4 Pd at 2.55 Å, 4 Ga at 2.89 Å and 4 Ca at 3.32 Å [distorted cuboctahedron]", "Ga1": "4 Pd at 2.55 Å, 4 Cu at 2.89 Å and 4 Ca at 3.32 Å [distorted cuboctahedron]", "Ga2": "5 Pd (1 at 2.47 and 4 at 2.51 Å) and 4 Ca at 3.21 Å"}, "lowest_mixture_of_other_formulas": [{"formula": "CaPd3Ga2", "space_group": "Imma", "share_of_atoms": 0.6, "formation_energy_eV_per_atom": -0.818, "structure_is_from": "our own calculations"}, {"formula": "CaPdGa", "space_group": "Pnma", "share_of_atoms": 0.3, "formation_energy_eV_per_atom": -0.773, "structure_is_by_analogy": true}, {"formula": "Cu", "share_of_atoms": 0.1}], "energy_above_that_mixture_meV_per_atom": 44}, "notes_on_the_results": {"notes": ["No lower state came from starting with parallel spins."]}, "run_times": {"relaxation_and_ground_state": ["The learned potential PET-MAD, first guess at the structure, which DFT may not use (10 atoms): 12 s on 4 vCPUs (Intel Xeon).", "r²SCAN single point, 5 runs (10 atoms): from 16 s (196 k-points, light settings) to 36 s (486 k-points) on 4 vCPUs (AMD EPYC), summing to 2.2 min.", "r²SCAN relaxation, 2 runs (10 atoms, 196 k-points): 19 s (2 steps) and 46 s (8 steps) on 4 vCPUs (AMD EPYC).", "r²SCAN single point with band energies (10 atoms, 256 k-points, bands at 126 k-points): 16 s on 16 vCPUs (AMD EPYC).", "Together these used 18 vCPU-minutes."]}}